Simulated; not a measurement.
{"formula": "Pd3PtS4", "space_group": "P4_2/m", "property": "effective masses", "method": {"name": "r²SCAN without spin–orbit coupling or phonons, as the bare bands' conductivity masses, averaged over each edge's carriers at 300 K", "program": "The DFT code and BoltzTraP2 26.3.1"}, "notes": ["A carrier's mass is the harmonic mean over directions.", "The distance to the next band is the least at one k-point, among the states within 0.1 eV of the edge.", "Spin–orbit coupling on its heavy atoms can change the masses markedly.", "The remaining notes are on the crystal's structure and ground state.", "The ground state's two gaps alone don't show whether spin–orbit coupling has inverted the bands.", "With spin–orbit coupling a gap in r²SCAN is usually too narrow, unless the bands are inverted, so it needn't be nearer the real one than the gap without."], "caution": "Some of these results are doubtful; see the notes after them.", "structure": {"cell": {"a": 6.455, "c": 6.647}, "sites": [["Pd", "2c", 0, 0.5, 0], ["Pd", "4j", 0.47, 0.2549, 0], ["Pt", "2e", 0, 0, 0.25], ["S", "8k", 0.1925, 0.3057, 0.2285]], "relaxed_in": "r²SCAN", "starting_structure": "a calculated one, made by putting other elements into a structure from the Materials Project or the Crystallography Open Database and relaxing it with the learned potential PET-OMat"}, "values": {"electron_mass_mₑ": 0.61, "electron_masses_by_direction_mₑ": {"in the ab plane": 0.54, "along c": 0.83}, "electron_density_of_states_mass_mₑ": 0.63, "effective_density_of_conduction_states_at_300_K_per_cm3": 1.3e+19, "conduction_bottom_at": "Γ", "distance_to_the_next_conduction_band_eV": 1.88, "hole_mass_mₑ": 0.93, "hole_masses_by_direction_mₑ": {"in the ab plane": 7.1, "along c": 0.34}, "hole_density_of_states_mass_mₑ": 2.4, "effective_density_of_valence_states_at_300_K_per_cm3": 9.3e+19, "valence_top_at": "Γ", "distance_to_the_next_valence_band_eV": 0.16}, "ground_state": {"method": "r²SCAN", "program": "dft", "energy_above_hull_meV_per_atom": 4, "magnetic_order": "none"}, "notes_on_the_results": {"notes": ["The gap of these bands, 0.18 eV, is well under HSE06's with spin–orbit coupling, 0.76, so their edges may be other states than the real ones, or have other shapes.", "The remaining notes are on the crystal's structure and ground state.", "In r²SCAN, a gap as narrow as this crystal's is often half the real one, or less."], "on_the_method": {"known_error": "These bands' gap is far from HSE06's, which our tests don't cover, and a light band's mass can then be off by a factor of two or more."}}, "run_times": {"this_property": ["r²SCAN single point with band energies, 6 runs (16 atoms, 96 k-points): from 10 s (bands at 35 k-points) to 25 s (bands at 320 k-points) on 16 vCPUs (AMD EPYC), summing to 1.9 min.", "BoltzTraP2, band interpolation and Boltzmann transport (16 atoms, 5 bands, 717 irreducible k-points): 23 s on 4 vCPUs (AMD EPYC).", "Together these used 31 vCPU-minutes."]}}